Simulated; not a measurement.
{"formula": "C8H5F3OS", "space_group": "P2_1/c", "property": "electric field gradients and quadrupole couplings", "method": {"name": "r²SCAN+rVV10", "program": "dft", "known_error": "In our tests on 74 crystals, 83 quadrupole couplings of various elements lay typically 10% from the measured ones, and within 25% four times in five, though small ones can be far off."}, "notes": ["The gradients are for atoms at rest. Vzz is the tensor's principal value of largest size. A coupling is the size of eQVzz/h, for the isotope's tabulated quadrupole moment Q (Stone, IAEA, INDC(NDS)-0833, 2021). A site's number counts its element's sites in the structure's order.", "Our tests had no ²H. Where water or a CH₃, NH₃ or NH₄ group turns, a measured coupling is an average, and can be far smaller.", "The remaining notes are on the crystal's structure and ground state.", "In a crystal of molecules, the gap in r²SCAN+rVV10 was typically 35 to 45% narrower than by G₀W₀ in our tests."], "caution": "Some of these results are doubtful; see the notes after them.", "values": {"sites": {"C1": {"Vzz_1e21_V_per_m2": 3.14, "asymmetry": 0.08}, "C2": {"Vzz_1e21_V_per_m2": 3.14, "asymmetry": 0.21}, "C3": {"Vzz_1e21_V_per_m2": 3.18, "asymmetry": 0.42}, "C4": {"Vzz_1e21_V_per_m2": 3.43, "asymmetry": 0.02}, "C5": {"Vzz_1e21_V_per_m2": -3.82, "asymmetry": 0.03}, "C6": {"Vzz_1e21_V_per_m2": -2.65, "asymmetry": 0.33}, "C7": {"Vzz_1e21_V_per_m2": 3.01, "asymmetry": 0.12}, "C8": {"Vzz_1e21_V_per_m2": 2.9, "asymmetry": 0.2}, "H1": {"Vzz_1e21_V_per_m2": 2.85, "asymmetry": 0.05, "isotope": "2H", "quadrupole_coupling_size_MHz": 0.197, "highest_NQR_line_MHz": 0.15}, "H2": {"Vzz_1e21_V_per_m2": 2.79, "asymmetry": 0.06, "isotope": "2H", "quadrupole_coupling_size_MHz": 0.193, "highest_NQR_line_MHz": 0.147}, "H3": {"Vzz_1e21_V_per_m2": 2.88, "asymmetry": 0.05, "isotope": "2H", "quadrupole_coupling_size_MHz": 0.199, "highest_NQR_line_MHz": 0.152}, "H4": {"Vzz_1e21_V_per_m2": 2.87, "asymmetry": 0.06, "isotope": "2H", "quadrupole_coupling_size_MHz": 0.198, "highest_NQR_line_MHz": 0.152}, "H5": {"Vzz_1e21_V_per_m2": 2.84, "asymmetry": 0.07, "isotope": "2H", "quadrupole_coupling_size_MHz": 0.196, "highest_NQR_line_MHz": 0.151}, "O": {"Vzz_1e21_V_per_m2": -15.6, "asymmetry": 0.19, "Vzz_axis": "at 88° to its shortest bond (to C)", "isotope": "17O", "quadrupole_coupling_size_MHz": 9.63, "highest_NQR_line_MHz": 2.87}, "S": {"Vzz_1e21_V_per_m2": 18.0, "asymmetry": 0.89, "isotope": "33S", "quadrupole_coupling_size_MHz": 30.1, "highest_NQR_line_MHz": 16.9}, "F1": {"Vzz_1e21_V_per_m2": 27.5, "asymmetry": 0.02}, "F2": {"Vzz_1e21_V_per_m2": 27.0, "asymmetry": 0.01}, "F3": {"Vzz_1e21_V_per_m2": 27.3, "asymmetry": 0.01}}}, "structure": {"cell": {"a": 7.83, "b": 5.524, "c": 19.035, "beta": 102.06}, "sites": [["C", "4e", 0.1574, 0.1783, 0.2784], ["C", "4e", 0.184, 0.1746, 0.2084], ["C", "4e", 0.1993, 0.6049, 0.0565], ["C", "4e", 0.2162, 0.1272, 0.8233], ["C", "4e", 0.2444, 0.667, 0.9831], ["C", "4e", 0.2711, 0.1326, 0.6842], ["C", "4e", 0.3022, 0.565, 0.2984], ["C", "4e", 0.3317, 0.5626, 0.229], ["H", "4e", 0.0882, 0.0303, 0.2975], ["H", "4e", 0.1372, 0.0248, 0.1728], ["H", "4e", 0.1928, 0.1245, 0.8773], ["H", "4e", 0.3461, 0.7182, 0.3331], ["H", "4e", 0.4012, 0.7099, 0.2097], ["O", "4e", 0.0981, 0.7309, 0.0796], ["S", "4e", 0.3171, 0.1461, 0.5972], ["F", "4e", 0.1032, 0.7417, 0.9363], ["F", "4e", 0.3124, 0.0225, 0.4545], ["F", "4e", 0.3623, 0.6535, 0.4921]], "relaxed_in": "r²SCAN+rVV10", "starting_structure": "a measured one from the Crystallography Open Database"}, "ground_state": {"method": "r²SCAN+rVV10", "program": "dft", "energy_above_hull_meV_per_atom": 290, "magnetic_order": "none"}, "notes_on_the_results": {"notes": ["By Löwdin's projections, O's p orbital along the axis of Vzz holds 1.79 electrons, and the two across it 1.44 each on average. These counts move charge from anions to cations, so they compare only between sites with like neighbours, and to about 0.03 electron. In our tests such counts followed large changes of a gradient, but not always those of about 10%.", "Where the asymmetry is near 1, Vzz's sign and axis say little.", "The remaining notes are on the crystal's structure and ground state.", "The crystal's relaxation moved far from the starting structure.", "Its volume ends 8% smaller than in the measured structure from which it began. The calculation leaves out thermal and zero-point expansion."]}, "run_times": {"this_property": ["r²SCAN+rVV10 single point with electric field gradients (72 atoms, 60 k-points): 27 s on 16 vCPUs (Intel Xeon).", "r²SCAN+rVV10 single point (72 atoms, 60 k-points): 58 s on 16 vCPUs (Intel Xeon).", "Together these used 23 vCPU-minutes."]}}